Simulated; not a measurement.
{"material": "amorphous SiO₂/largely crystalline HfO₂ with an oxide layer of 50% Ag and 50% Tl", "family": "dipole layers between amorphous silica and largely crystalline hafnia", "design": {"dopant": "Ag", "codopant": "Tl", "share": 50}, "added_cations_1e14_per_cm2": {"Ag": 3.63, "Tl": 3.63}, "method": "Learned potentials made this structure. NEP89 quenched the two films, and PET-MAD relaxed them, and then, with every mass set to 25 u, melted the middle of the stack at 5000 K, held it at 3200 K for 4.5 ps, cooled it to 1400 K in 9 ps and then to 100 K, and relaxed it. r²SCAN at 500 eV (PAW, Γ point, dipole correction) then relaxed it for up to 12 steps, towards 0.12 eV/Å. Atoms tagged 0 stayed where the potentials put them, and those tagged 2 moved as one body. The undoped stacks' and crystalline oxides' values were calculated beforehand in the DFT code, with the same PAW files. A threshold shift is the vacuum step of a blank, which is the same stack with a layer of HfO₂, less this stack's.", "check_against_measurements": "This method missed its check: for six elements, differences between mean shifts were 0.32 V off, where 0.25 was allowed and predicting no change gives 0.44. That supports a large change's direction, and not its size. The other quantities are unchecked. No measured shift was compared for Ag. No measured shift was compared for Tl.", "limits": "There is no silicon channel, gate metal or fixed charge, and the layer was put at the interface by hand. The potentials have no explicit long-range electrostatics. PET-MAD's energies favour large dipoles more than r²SCAN's do, so it probably exaggerates differences between layers. The slab's free faces can set its gap. The melt's height is fixed by an assumed volume for each oxide, which the added thickness mostly repeats.", "note": "This is one small glass. Its step scatters from glass to glass by 0.6 to 1.2 V, depending on the layer, so only the mean of many is a prediction. A state's shares are as the DFT code divides it among the atoms, and another division would give other shares.", "zero_of_the_shifts": "The blank only adds HfO₂ to HfO₂, which should shift nothing, yet its vacuum step lies 0.26 ± 0.05 V from that of the stack with no layer, for an unknown cause. So the zero of these shifts is unsure by about that much, and those from the blank were mostly more negative than the measured ones.", "threshold_shift_of_all_cells_V": {"mean": -0.949, "standard_error": 0.081, "cells": 123, "mean_from_the_stack_with_no_layer": -0.672}, "r2SCAN": {"vacuum_step_hafnia_less_silica_eV": 0.669, "slab_gap_eV": 1.599, "highest_filled_state_shares": {"O": 0.47, "Si": 0.01, "Hf": 0.02, "Ag": 0.4, "Tl": 0.09}, "lowest_empty_state_shares": {"O": 0.43, "Si": 0.07, "Hf": 0.0, "Ag": 0.5, "Tl": 0.0}, "threshold_shift_V": -2.597, "largest_force_left_eV_per_angstrom": 0.366, "dopants": {"Ag": {"effective_coordination_number": 3.6, "oxygen_bond_angstrom": 2.365, "share_of_its_oxygens_on_Si": 0.5, "share_of_its_oxygens_on_Hf": 0.5}, "Tl": {"effective_coordination_number": 2.95, "oxygen_bond_angstrom": 2.555, "share_of_its_oxygens_on_Si": 0.23, "share_of_its_oxygens_on_Hf": 0.77}}, "Si_O_Si_bridges": 46, "oxygens_on_one_Si": 4, "O_O_bonds": 0}, "structure_from_the_learned_potentials": {"cell_angstrom": [10.5, 10.5, 29.0], "elements": "O O O O Si O O Si Si Si O O Si O O O O Si Si O O O O O Si Si O Si O O O O O Si Si Si O Si Si Si Si O O O O O O Si O O O O O O O O O O Si Si Si O O Si O O Si O O O Si O O O O O Hf O O Hf O O O O Hf O O O O O O O Hf O Hf O Hf O O Hf O O Hf Hf Hf Hf O Hf Hf O O Hf O O Hf O O O O O O Hf Hf O Hf O O O O O Hf Hf Hf O O Hf O Hf O O Hf O O O Ag Ag Ag Ag O O O O Tl Tl Tl Tl", "tags": "101101000001100010010001011001010111111110001101100101011110111010010001211112222122122111112211122211121112211212122121211121121212222212211222111111111111", "positions_angstrom": [[0.932, 6.166, 12.914], [8.428, 9.501, 7.48], [1.144, 2.421, 9.756], [2.41, 7.138, 14.757], [6.46, 1.243, 6.004], [0.191, 7.934, 9.805], [7.334, 5.438, 5.72], [0.918, 10.482, 6.518], [5.293, 10.36, 8.248], [8.407, 6.592, 6.179], [3.147, 2.494, 6.087], [6.966, 5.438, 13.999], [6.628, 8.021, 11.075], [2.041, 4.934, 6.057], [6.105, 4.55, 7.97], [6.341, 0.931, 7.596], [5.166, 10.441, 9.84], [0.314, 2.493, 8.33], [7.405, 8.448, 8.176], [2.027, 9.782, 10.146], [0.814, 1.424, 7.24], [8.409, 8.034, 5.348], [5.873, 8.886, 7.787], [4.591, 5.285, 10.126], [0.693, 5.272, 6.924], [6.229, 0.283, 11.05], [6.045, 1.544, 12.023], [3.574, 0.929, 6.132], [9.287, 2.164, 8.724], [5.229, 2.878, 9.958], [3.861, 0.274, 7.608], [3.769, 10.493, 12.213], [2.281, 0.068, 5.62], [0.651, 9.414, 9.359], [2.176, 7.199, 13.182], [0.173, 5.018, 12.083], [4.331, 3.43, 12.538], [1.059, 6.587, 9.69], [9.001, 1.17, 9.973], [7.518, 5.314, 12.526], [2.33, 10.064, 11.769], [7.872, 6.982, 7.671], [10.147, 10.115, 5.569], [5.003, 0.852, 5.334], [6.592, 9.431, 11.894], [2.62, 6.976, 10.019], [0.218, 3.897, 7.589], [5.555, 3.06, 11.598], [1.335, 0.897, 12.054], [9.927, 5.966, 6.154], [1.153, 6.205, 8.152], [7.3, 6.759, 11.764], [7.592, 0.254, 5.343], [1.821, 8.689, 12.569], [3.555, 4.084, 8.097], [7.514, 0.696, 10.128], [3.488, 6.547, 12.392], [6.803, 4.109, 11.674], [0.668, 2.199, 11.333], [6.264, 4.364, 6.338], [3.977, 6.569, 10.853], [9.97, 10.391, 9.752], [0.411, 5.389, 10.508], [4.898, 4.13, 9.011], [9.556, 1.916, 11.309], [6.743, 2.852, 5.889], [3.355, 4.049, 6.472], [0.868, 3.536, 12.235], [0.94, 9.397, 7.722], [4.732, 4.597, 5.783], [8.635, 9.6, 5.871], [7.5, 8.389, 9.759], [4.662, 9.552, 21.851], [8.928, 6.038, 18.112], [0.377, 2.218, 18.659], [6.174, 5.46, 17.551], [9.831, 4.147, 18.232], [7.431, 0.806, 23.611], [2.133, 9.55, 21.645], [0.891, 2.552, 23.233], [7.431, 7.808, 23.622], [0.425, 9.893, 18.711], [7.431, 4.301, 23.617], [4.988, 4.306, 23.659], [4.592, 0.85, 18.38], [4.988, 7.8, 23.662], [4.667, 2.554, 21.846], [8.568, 7.84, 20.022], [8.485, 0.8, 19.877], [8.569, 4.196, 19.962], [3.364, 4.337, 19.956], [0.871, 4.569, 19.456], [6.136, 2.553, 23.24], [9.91, 9.552, 21.854], [4.605, 4.317, 18.046], [3.595, 4.465, 16.073], [7.105, 2.578, 19.522], [4.989, 0.805, 23.662], [7.382, 6.061, 21.662], [6.135, 9.552, 23.243], [3.184, 5.988, 17.941], [3.357, 7.82, 20.037], [9.59, 0.755, 18.024], [0.886, 6.053, 23.236], [2.045, 2.746, 19.566], [2.182, 9.415, 19.525], [0.866, 7.26, 17.155], [3.548, 7.803, 22.131], [6.131, 6.054, 23.243], [0.821, 7.689, 19.808], [0.559, 4.443, 16.591], [8.795, 7.804, 22.144], [10.366, 0.699, 16.141], [7.381, 9.554, 21.658], [7.178, 6.001, 19.353], [4.665, 6.055, 21.843], [10.243, 4.306, 23.664], [5.724, 2.538, 17.895], [2.184, 7.806, 23.609], [5.881, 0.846, 19.932], [9.911, 6.056, 21.85], [2.128, 6.19, 19.618], [7.082, 9.523, 19.41], [5.976, 10.074, 17.767], [3.551, 4.304, 22.128], [3.055, 0.828, 19.995], [9.124, 4.985, 12.455], [2.138, 2.555, 21.645], [6.169, 7.725, 19.234], [2.184, 4.3, 23.602], [2.022, 5.778, 16.28], [3.553, 0.803, 22.128], [8.799, 4.305, 22.142], [10.244, 0.804, 23.662], [9.914, 2.556, 21.85], [0.89, 9.55, 23.235], [3.213, 9.855, 17.862], [8.801, 0.804, 22.14], [2.184, 0.801, 23.599], [8.47, 2.596, 17.873], [9.875, 7.916, 18.422], [2.135, 6.059, 21.649], [10.242, 7.801, 23.666], [7.386, 2.559, 21.656], [1.726, 2.136, 16.124], [3.318, 8.325, 8.234], [1.544, 9.494, 16.24], [4.856, 4.946, 14.416], [3.212, 2.524, 17.979], [5.083, 7.719, 10.641], [8.551, 9.416, 17.878], [5.999, 4.316, 19.75], [3.444, 1.725, 13.855], [9.092, 0.406, 14.239], [5.112, 7.906, 16.837], [7.238, 3.659, 15.669]]}, "structure_after_r2SCAN": {"cell_angstrom": [10.5, 10.5, 29.0], "elements": "O O O O Si O O Si Si Si O O Si O O O O Si Si O O O O O Si Si O Si O O O O O Si Si Si O Si Si Si Si O O O O O O Si O O O O O O O O O O Si Si Si O O Si O O Si O O O Si O O O O O Hf O O Hf O O O O Hf O O O O O O O Hf O Hf O Hf O O Hf O O Hf Hf Hf Hf O Hf Hf O O Hf O O Hf O O O O O O Hf Hf O Hf O O O O O Hf Hf Hf O O Hf O Hf O O Hf O O O Ag Ag Ag Ag O O O O Tl Tl Tl Tl", "tags": "101101000001100010010001011001010111111110001101100101011110111010010001211112222122122111112211122211121112211212122121211121121212222212211222111111111111", "positions_angstrom": [[1.015, 6.193, 12.929], [8.428, 9.501, 7.48], [1.155, 2.439, 9.744], [2.567, 7.285, 14.724], [6.46, 1.243, 6.004], [0.222, 7.948, 9.801], [7.334, 5.438, 5.72], [0.918, 10.482, 6.518], [5.293, 10.36, 8.248], [8.407, 6.592, 6.179], [3.147, 2.494, 6.087], [7.102, 5.429, 13.979], [6.642, 8.023, 11.066], [2.041, 4.934, 6.057], [6.105, 4.55, 7.97], [6.341, 0.931, 7.596], [5.187, 10.455, 9.833], [0.314, 2.493, 8.33], [7.405, 8.448, 8.176], [2.059, 9.807, 10.109], [0.814, 1.424, 7.24], [8.409, 8.034, 5.348], [5.873, 8.886, 7.787], [4.615, 5.302, 10.1], [0.693, 5.272, 6.924], [6.231, 0.291, 11.07], [6.06, 1.564, 12.02], [3.574, 0.929, 6.132], [9.287, 2.164, 8.724], [5.244, 2.89, 9.958], [3.861, 0.274, 7.608], [3.823, 10.514, 12.174], [2.281, 0.068, 5.62], [0.662, 9.436, 9.365], [2.262, 7.24, 13.169], [0.251, 5.046, 12.095], [4.38, 3.486, 12.535], [1.091, 6.603, 9.687], [9.012, 1.183, 9.993], [7.577, 5.305, 12.484], [2.378, 10.091, 11.747], [7.872, 6.982, 7.671], [10.147, 10.115, 5.569], [5.003, 0.852, 5.334], [6.593, 9.425, 11.885], [2.652, 6.979, 9.998], [0.218, 3.897, 7.589], [5.585, 3.087, 11.602], [1.378, 0.908, 12.02], [9.927, 5.966, 6.154], [1.153, 6.205, 8.152], [7.3, 6.75, 11.743], [7.592, 0.254, 5.343], [1.869, 8.7, 12.503], [3.555, 4.084, 8.097], [7.528, 0.697, 10.151], [3.548, 6.567, 12.372], [6.863, 4.111, 11.632], [0.701, 2.213, 11.337], [6.264, 4.364, 6.338], [4.008, 6.579, 10.838], [9.974, 10.401, 9.745], [0.461, 5.41, 10.515], [4.898, 4.13, 9.011], [9.591, 1.941, 11.302], [6.743, 2.852, 5.889], [3.355, 4.049, 6.472], [0.918, 3.556, 12.228], [0.94, 9.397, 7.722], [4.732, 4.597, 5.783], [8.635, 9.6, 5.871], [7.522, 8.397, 9.753], [5.365, 10.316, 22.278], [9.567, 6.797, 18.561], [1.068, 2.992, 19.134], [6.749, 6.319, 18.009], [10.511, 4.884, 18.752], [8.134, 1.57, 24.038], [2.836, 10.314, 22.072], [1.594, 3.316, 23.66], [8.134, 8.572, 24.05], [1.091, 10.65, 19.206], [8.134, 5.065, 24.044], [5.691, 5.07, 24.086], [5.295, 1.617, 18.81], [5.69, 8.564, 24.089], [5.369, 3.318, 22.273], [9.294, 8.649, 20.412], [9.178, 1.544, 20.305], [9.238, 4.971, 20.418], [4.11, 5.094, 20.367], [1.605, 5.322, 19.898], [6.839, 3.317, 23.667], [10.612, 10.316, 22.281], [5.312, 5.033, 18.547], [3.802, 4.953, 16.316], [7.812, 3.312, 19.956], [5.692, 1.569, 24.089], [8.085, 6.825, 22.089], [6.838, 10.316, 23.67], [3.751, 6.665, 18.21], [4.074, 8.57, 20.453], [10.316, 1.537, 18.451], [1.589, 6.817, 23.663], [2.746, 3.49, 20.0], [2.873, 10.157, 19.952], [1.327, 8.164, 17.208], [4.251, 8.566, 22.558], [6.833, 6.817, 23.67], [1.596, 8.348, 19.964], [0.987, 5.248, 17.024], [9.498, 8.568, 22.571], [11.1, 1.498, 16.596], [8.084, 10.318, 22.085], [7.862, 6.802, 19.817], [5.368, 6.818, 22.27], [10.946, 5.07, 24.091], [6.431, 3.311, 18.3], [2.887, 8.57, 24.036], [6.578, 1.615, 20.353], [10.614, 6.82, 22.277], [2.939, 6.906, 20.027], [7.801, 10.292, 19.835], [6.662, 10.817, 18.202], [4.254, 5.068, 22.555], [3.764, 1.581, 20.421], [9.192, 5.034, 12.422], [2.841, 3.319, 22.072], [6.861, 8.513, 19.722], [2.887, 5.063, 24.029], [2.453, 6.461, 16.576], [4.256, 1.567, 22.555], [9.502, 5.069, 22.57], [10.947, 1.568, 24.089], [10.616, 3.32, 22.277], [1.592, 10.314, 23.662], [3.895, 10.626, 18.3], [9.504, 1.568, 22.567], [2.887, 1.564, 24.026], [9.157, 3.336, 18.343], [10.546, 8.67, 18.739], [2.838, 6.823, 22.076], [10.945, 8.565, 24.094], [8.089, 3.322, 22.083], [2.514, 2.978, 16.347], [3.322, 8.382, 8.307], [2.257, 10.265, 16.71], [5.277, 5.143, 14.912], [3.916, 3.282, 18.431], [5.107, 7.73, 10.587], [9.252, 10.197, 18.203], [6.682, 5.071, 20.149], [3.648, 1.768, 13.879], [10.018, -0.231, 15.403], [5.664, 8.696, 17.317], [8.219, 5.015, 16.263]]}, "run_times": ["melt and quench of 2 cells with the learned potential PET-MAD, 64 runs (156 atoms): 1,989 to 6,281 s each on 4 vCPUs (AMD EPYC, Intel Xeon).", "r²SCAN relaxation, 124 runs (156 atoms): 122 to 889 s each on 16 vCPUs (AMD EPYC, Intel Xeon).", "HSE06 single point, 4 runs (156 atoms): 450 to 810 s each on 16 vCPUs (AMD EPYC, Intel Xeon)."]}